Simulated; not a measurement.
{"step": "CH3CH2C* → CH3CHC* + H*", "face": "Al₃Sc(111)", "about": "Part of a network of reactions for the thermal atomic layer deposition of Al3Sc on itself. The slab was cut from the crystal at rev-vdW-DF2's lattice (a = 4.094 Å), and is 7.3 Å thick, with its lowest 50% of atoms held and Al and Sc outermost. In rev-vdW-DF2 it had the lowest surface energy of 9 endings of 5 low-index faces that aren't polar, each in its smallest cell, at chemical potentials midway between those of the film's equilibria with its two neighbouring solids. In rev-vdW-DF2's tests of this slab with Cl, CO and an adatom, a finer k-mesh than the energies' moved an energy of adsorption by up to 0.03 eV (2.3%), a wider cell (where the site was the same) by 0.04 eV (2.8%), and more held layers by 0.11 eV (7.6%), where the percentages are of those energies' mean size.", "method": "Plane-wave PAW DFT in our DFT code. rev-vdW-DF2 made the structures and vibrations, from starts that learned potentials proposed, and r²SCAN+rVV10, optB88-vdW and RPBE are single points on those structures. optB88-vdW is close kin to rev-vdW-DF2, so their agreement shows little, and RPBE has no dispersion, so it binds large fragments too weakly. A star marks what is adsorbed. Each fragment is alone in its cell on a clean face, where a film that grows is crowded and rough. Energies are electronic, with no zero-point energy unless they say so. The slab is Al48Sc16, with its lowest 32 atoms held, in a cell of 1.16 nm² by 25 Å, with a dipole correction. Its k-mesh is 2×2 shifted for structures and 3×3 shifted for energies, which are extrapolated from a Gaussian smearing of 0.2 eV. Each energy had a search for lower electronic states. rev-vdW-DF2's also tested for a magnet, and the other methods have spin only where it found one. Wavenumbers are with the slab held still, so by the reduced mass the stretch of a bond to one of its atoms is too low, by up to about half where that atom is much the lighter. Reactants and products are each at their lowest found, and apart, from runs that aren't among those timed here. Atoms count as bonded within 1.22 times the sum of their covalent radii plus 0.1 Å, and hollows of different stacking aren't told apart.", "search": "The learned potential PET-MAD began 18 scans and 40 guesses with the bonds half made, and refined the lowest, which it also tried at 24 other places. Another learned potential climbed from 32 copies of the lowest tops. DFT tried 3 of the lowest paths, and a lower one may exist. Moves between sites and conformers are taken to be faster than the step. One calculator jumped between all these structures, which is the likely cause of any warning on its trajectory's energy.", "known_errors": ["Against 15 barriers of small molecules on Ru, Rh, Ir and NiAl, derived from measurements (three are those of functionals that match molecular beams, one of them RPBE), the mean absolute error was 0.41 eV (46% of the mean size) in rev-vdW-DF2, 0.50 (55%) in r²SCAN+rVV10, 0.35 (39%) in optB88-vdW and 0.16 (18%) in RPBE. On average rev-vdW-DF2 put the 7 from the gas 0.56 eV (77%) too low, the 5 splittings on the surface 0.29 eV (31%) too low and the 3 recombinations 0.28 eV (22%) too high. In rev-vdW-DF2, 29 differences between them of over 0.2 eV (0.87 on average) were 58% off, and 86% had the right sign. So rev-vdW-DF2 missed our pass mark (0.2 eV and 25%, with differences under 50% off and 85% right in sign). RPBE met it. Trends between faces are barely tested. No measured case had a halogen, a precursor or a large ligand, or was on Mo or a silicide.", "A random 162 steps were searched again on PET-MAD alone, about three times as hard and from another seed. In rev-vdW-DF2 its top was over 0.1 eV lower (about 14% of a typical barrier) in 24, and that much higher in 11. Only 10 of the lower ones were converged saddles that lead to the products, and those were at most 0.5 eV lower.", "As a test of the program alone, VASP made r²SCAN+rVV10 single points on the same structures for 1099 steps of smaller fragments without spin. Its barriers differed from our DFT code's by a mean 0.004 eV (0.6% of their mean size), and by at most 0.03."], "outcome": "The top is a saddle that was converged on DFT's forces, with a negative curvature along its mode. DFT relaxations from its two sides gave the structures before and after it. Those could stop at 0.05 eV/Å, so either may be a shelf and no true minimum.", "top_above_the_reactants_eV": {"rev-vdW-DF2": 0.49, "r²SCAN+rVV10": 0.5, "optB88-vdW": 0.52, "RPBE": 0.55, "range": "0.06 eV, 12% of their mean size (0.03 eV without RPBE)"}, "reaction_energy_eV": {"rev-vdW-DF2": -0.29, "r²SCAN+rVV10": -0.36, "optB88-vdW": -0.3, "RPBE": -0.29, "range": "0.07 eV, 23% of their mean size (0.07 eV without RPBE)", "signs": "agree"}, "rates": {"about": "By transition-state theory, at kT/h over the highest in free energy of the top and the two sides, with no tunnelling, diffusion or count of equivalent paths. Where two fragments meet, a constant is per site, and is to be multiplied by both coverages. The adsorbate's atoms vibrate harmonically on a rigid slab, with imaginary modes and those under 50 cm⁻¹ raised to that, which understates the entropy of what is loosely bound.", "°C": [200, 300, 400], "forward": {"rev-vdW-DF2_zero_point_change_to_the_top_eV": -0.16, "rev-vdW-DF2_prefactor_over_the_top_at_300_°C_per_s": "1.0e+13", "log10_rate_constant_per_s": {"rev-vdW-DF2": [9.4, 10.1, 10.6], "r²SCAN+rVV10": [9.3, 10.0, 10.5], "optB88-vdW": [9.1, 9.8, 10.4], "RPBE": [8.7, 9.5, 10.1], "range": [0.7, 0.6, 0.5], "range_without_RPBE": [0.3, 0.3, 0.2]}}, "backward": {"rev-vdW-DF2_zero_point_change_to_the_top_eV": -0.02, "rev-vdW-DF2_prefactor_over_the_top_at_300_°C_per_s": "3.9e+12", "log10_rate_constant_per_s": {"rev-vdW-DF2": [4.5, 6.0, 7.0], "r²SCAN+rVV10": [3.7, 5.3, 6.4], "optB88-vdW": [4.0, 5.5, 6.6], "RPBE": [3.7, 5.3, 6.4], "range": [0.8, 0.7, 0.6], "range_without_RPBE": [0.8, 0.7, 0.6]}}}, "in_rev-vdW-DF2": {"apart": {"CH3CH2C*": "C to 2 Al and 1 Sc; C to 1 Sc; H to 1 Sc", "CH3CHC*": "C to 2 Al and 1 Sc", "H*": "H to 2 Al and 1 Sc"}, "along_the_path": {"before": {"eV_against_the_top_on_the_structures_mesh": -0.53, "parting_C2–H3_Å": 1.16, "bonded": "C to 2 Al and 1 Sc; C to 1 Sc; H to 1 Sc"}, "top": {"eV_against_the_top_on_the_structures_mesh": 0.0, "parting_C2–H3_Å": 1.6, "bonded": "C to 2 Al and 1 Sc; C to 1 Sc; H to 1 Sc"}, "after": {"eV_against_the_top_on_the_structures_mesh": -0.69, "parting_C2–H3_Å": 3.12, "bonded": "C to 2 Al and 1 Sc; H to 2 Al and 1 Sc"}}, "at_the_top": {"bonds_to_the_slab_Å": {"C1–Al(s)": [1.98, 2.02], "C1–Sc(s)": [2.24], "C2–Sc(s)": [2.51], "H3–Sc(s)": [1.98]}, "own_bonds_Å": {"C1–C2": 1.42, "C2–H4": 1.1, "C2–C5": 1.51, "C5–H6": 1.1, "C5–H7": 1.1, "C5–H8": 1.1}, "bader_charge_e": -1.98, "bader_charges_e": {"C1": -1.59, "C2": -0.07, "H3": -0.38, "H4": 0.02, "C5": 0.01, "H6": 0.01, "H7": 0.02, "H8": -0.01}, "work_function_eV": {"clean": 4.43, "with_it": 4.17}, "d_band_centre_of_the_bonded_atoms_when_clean_eV": 1.95, "largest_move_of_a_slab_atom_Å": 0.26, "wavenumbers_cm-1": "995i 97 101 148 229 299 390 484 558 642 905 968 1047 1064 1230 1331 1346 1366 1420 1427 2916 2934 2973 3005", "structure_Å": "C1 0.00 0.00 1.20; C2 -0.48 0.93 2.16; H3 -1.24 2.06 1.34; H4 -1.47 0.72 2.59; C5 0.43 1.67 3.12; H6 -0.09 2.51 3.60; H7 0.76 0.97 3.91; H8 1.33 2.04 2.62; Sc(s) 0.05 1.80 -0.13; Al(s) -1.39 -0.83 0.00; Al(s) 1.58 -0.69 0.24"}}, "run_times": ["a search for a fragment's poses with the learned potential PET-MAD (72 atoms): 408 s on 16 vCPUs (AMD EPYC).", "a search for a step's saddles with the learned potential PET-MAD (72 atoms): 1,188 s on 16 vCPUs (AMD EPYC).", "rev-vdW-DF2 search for a saddle and its ends in our DFT code, with the learned potential PET-MAD choosing the steps (72 atoms): 573 s on 16 vCPUs (AMD EPYC).", "rev-vdW-DF2 relaxation of a slab in our DFT code (64 atoms): 17 s on 16 vCPUs (AMD EPYC).", "rev-vdW-DF2 single point on a slab in our DFT code, with a search for lower electronic states, 3 runs (64 to 72 atoms): 14 to 171 s each on 16 vCPUs (AMD EPYC).", "r²SCAN+rVV10 single point on a slab in our DFT code, with a search for lower electronic states, 2 runs (64 to 72 atoms): 59 to 110 s each on 16 vCPUs (AMD EPYC, Intel Xeon).", "optB88-vdW single point on a slab in our DFT code, with a search for lower electronic states, 2 runs (64 to 72 atoms): 23 to 49 s each on 16 vCPUs (AMD EPYC).", "RPBE single point on a slab in our DFT code, with a search for lower electronic states, 2 runs (64 to 72 atoms): 12 to 37 s each on 16 vCPUs (AMD EPYC).", "searches for saddles and their ends with a learned potential, and not DFT (72 atoms): 28 s on one shared H100.", "rev-vdW-DF2 force constants of an adsorbate by finite differences in our DFT code, 2 runs (72 atoms): 256 to 271 s each on 16 vCPUs (AMD EPYC)."]}